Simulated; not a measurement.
{"formula": "Nb14WPt", "space_group": "Cmmm", "property": "relaxed structure and formation energy", "method": {"name": "r²SCAN", "program": "dft", "known_error": "On alloys and other crystals with few anions or none in our tests, it missed measured formation enthalpies by 0.05 eV per atom and volumes by 1.5% on average. Its competing phases and elements may have used any of our builds. Put on one zero, their energies agreed within 0.13 meV per atom in nine of ten, but about one magnetic run in fifty ended in another state."}, "notes": ["A learned potential took the relaxation's first steps, and DFT finished it. No distortion of lower symmetry was looked for, except any that an order of spins or orbitals brings, so the crystal may be unstable against one.", "The values with spin–orbit coupling rest on a further run, with no atom moved. All the others leave it out.", "The hull is built from a list of measured and predicted phases of these elements, in the same method. Most of those were relaxed by a learned potential and then loosely by DFT, which in a few left the potential's cell as it was.", "In our tests the cohesive energies of 22 transition metals missed by 0.4 eV per atom on average, and a compound carries its elements' errors in proportion.", "The states at the Fermi level are averaged over about 0.1 eV.", "A label such as Nb1 counts that element's sites, in the structure's order.", "The formation energy is relative to bcc Nb, bcc W and fcc Pt.", "Our list of phases has no other structure of this formula, so none was compared."], "structure": {"cell": {"a": 6.546, "b": 9.382, "c": 9.168}, "sites": [["Nb", "2a", 0, 0, 0], ["Nb", "2b", 0.5, 0, 0], ["Nb", "4e", 0.25, 0.25, 0], ["Nb", "4f", 0.25, 0.25, 0.5], ["Nb", "8n", 0, 0.2492, 0.2537], ["Nb", "8o", 0.2555, 0, 0.2538], ["W", "2c", 0.5, 0, 0.5], ["Pt", "2d", 0, 0, 0.5]], "relaxed_in": "r²SCAN", "before_relaxation": {"source": "a calculated one from the Alexandria database", "space_group": "Cmmm", "cell": {"a": 6.577, "b": 9.432, "c": 9.208}, "sites": [["Nb", "2a", 0, 0, 0], ["Nb", "2b", 0.5, 0, 0], ["Nb", "4e", 0.25, 0.25, 0], ["Nb", "4f", 0.25, 0.25, 0.5], ["Nb", "8n", 0, 0.2494, 0.2534], ["Nb", "8o", 0.2551, 0, 0.2537], ["W", "2c", 0.5, 0, 0.5], ["Pt", "2d", 0, 0, 0.5]]}}, "values": {"formation_energy_eV_per_atom": -0.115, "energy_above_hull_meV_per_atom": 18, "cohesive_energy_eV_per_atom": 6.6, "band_gap_eV": 0.0, "states_at_fermi_level_per_eV_per_atom": 0.9, "unenhanced_sommerfeld_coefficient_mJ_per_K2_per_mol_of_atoms": 2.11, "density_g_per_cm3": 9.91, "volume_Å3_per_atom": 17.6, "magnetic_order": "none", "formation_energy_with_spin_orbit_eV_per_atom": -0.114, "band_gap_with_spin_orbit_eV": 0.0, "states_at_fermi_level_with_spin_orbit_per_eV_per_atom": 0.89, "dimensions_of_bonding": 3, "is_polar": false, "nearest_neighbours_Å": {"Nb–W": 2.77, "Nb–Nb": 2.79, "Nb–Pt": 2.81}, "neighbours": {"Nb1, Nb2 and Nb3": "14 Nb (8 at 2.82 to 2.87 and 6 at 3.27 to 3.31 Å)", "Nb4": "10 Nb (4 at 2.79, 4 at 3.26 and 2 at 3.27 Å), 2 Pt at 2.86 Å and 2 W at 2.86 Å", "Nb5": "12 Nb (8 at 2.79 to 2.88 and 4 at 3.27 to 3.31 Å), 1 Pt at 3.25 Å and 1 W at 3.26 Å", "Nb6": "1 W at 2.77 Å, 1 Pt at 2.81 Å and 12 Nb at 2.82 to 3.34 Å", "W": "12 Nb (4 at 2.77, 4 at 2.86 and 4 at 3.26 Å) and 2 Pt at 3.27 Å", "Pt": "12 Nb (4 at 2.81, 4 at 2.86 and 4 at 3.25 Å) and 2 W at 3.27 Å"}, "lowest_mixture_of_other_formulas": [{"formula": "Nb7Pt", "space_group": "F4_132", "share_of_atoms": 0.5, "formation_energy_eV_per_atom": -0.252, "structure_is_from": "our own calculations"}, {"formula": "Nb", "share_of_atoms": 0.375}, {"formula": "NbW", "space_group": "Fd-3m", "share_of_atoms": 0.125, "formation_energy_eV_per_atom": -0.058, "structure_is_from": "OQMD"}], "energy_above_that_mixture_meV_per_atom": 18}, "notes_on_the_results": {"notes": ["The relaxed crystal is itself among the listed phases, one from Alexandria.", "No lower state came from starting with parallel or opposed spins."]}, "run_times": {"relaxation_and_ground_state": ["The learned potential PET-MAD, first guess at the structure, which DFT may not use (16 atoms): 20 s on 4 vCPUs (Intel Xeon).", "r²SCAN single point, 3 runs (16 atoms): from 15 s (144 k-points, light settings) to 20 s (32 k-points, spin-polarised) on 4 vCPUs (AMD EPYC), summing to 51 s.", "r²SCAN single point, 10 runs: from 10 s (16 atoms, 144 k-points, spin-polarised, light settings) to 31 s (16 atoms, 800 k-points) on 16 vCPUs (AMD EPYC), summing to 2.6 min.", "r²SCAN relaxation (16 atoms, 144 k-points, 7 steps): 22 s on 16 vCPUs (AMD EPYC).", "r²SCAN single point with band energies (16 atoms, 180 k-points, bands at 140 k-points): 22 s on 16 vCPUs (AMD EPYC).", "r²SCAN single point with density of states (16 atoms, 90 k-points, 720-point k-mesh for the density of states): 16 s on 16 vCPUs (AMD EPYC).", "r²SCAN+SOC single point with density of states (16 atoms, 90 k-points, 720-point k-mesh for the density of states): 64 s on 16 vCPUs (AMD EPYC).", "Together these used 80 vCPU-minutes."]}}